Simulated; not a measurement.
{"formula": "Mg5Rh2", "space_group": "R-3m", "property": "plasma frequency and Fermi velocity", "method": {"name": "r²SCAN", "program": "The DFT code and BoltzTraP2 26.3.1", "known_error": "In our tests on 28 metals, its plasma frequencies missed the measured ones by 13% in the median and were mostly too high, most of all in the magnets Fe and FeSn, at 1.7 and 2.6 times the measured."}, "notes": ["BoltzTraP2 interpolated the bands from 213 irreducible k-points. The sums over the Fermi surface are at 300 K, without spin–orbit coupling. The plasma frequency is Drude's, unscreened. All electrons are taken to have one mean free path λ, which isn't calculated. Correlations that make electrons heavier are left out."], "structure": {"cell": {"a": 4.542, "c": 20.307}, "sites": [["Mg", "3a", 0, 0, 0], ["Mg", "6c", 0, 0, 0.1401], ["Mg", "6c", 0, 0, 0.4064], ["Rh", "6c", 0, 0, 0.2738]], "relaxed_in": "r²SCAN", "starting_structure": "a calculated one from the Alexandria database"}, "values": {"plasma_frequency_eV": 4.86, "rms_fermi_velocity_1e5_m_per_s": 7.96, "resistivity_times_mean_free_path_1e-16_ohm_m2": 16.8, "lowest_plasma_frequency_eV": 4.28, "highest_plasma_frequency_eV": 5.13, "resistivity_times_mean_free_path_along_best_axis_1e-16_ohm_m2": 15.4, "resistivity_times_mean_free_path_along_worst_axis_1e-16_ohm_m2": 20.6}, "ground_state": {"method": "r²SCAN", "program": "dft", "energy_above_hull_meV_per_atom": 0, "magnetic_order": "none"}, "notes_on_the_results": {"notes": ["The plasma frequency is 5.13 eV in the ab plane and 4.28 along c, with a root mean square of 4.86. On their own k-mesh, these sums have 0.25 states per eV and atom at the Fermi level.", "The resistivity times λ is 15.4 × 10⁻¹⁶ Ω m² in the ab plane and 20.6 along c, with a harmonic mean of 16.8."]}, "run_times": {"this_property": ["r²SCAN single point with band energies, 2 runs (7 atoms, 392 k-points): 10 s (bands at 80 k-points) and 15 s (bands at 213 k-points) on 4 vCPUs (AMD EPYC).", "r²SCAN single point with band energies (7 atoms, 392 k-points, bands at 320 k-points): 8 s on 16 vCPUs (AMD EPYC).", "BoltzTraP2, band interpolation and Boltzmann transport, 2 runs (7 atoms, 4 bands): 8 s (80 irreducible k-points) and 9 s (213 irreducible k-points) on 4 vCPUs (AMD EPYC).", "Together these used 4.9 vCPU-minutes."]}}